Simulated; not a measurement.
{"formula": "C8H4N2", "space_group": "Pmn2_1", "property": "orbital make-up of the electronic states", "method": {"name": "r²SCAN+rVV10, with Löwdin's projections of the states", "program": "our DFT code", "known_error": "In our tests on 61 crystals, our DFT code and VASP agreed within 0.05 eV on a centre and 1 point on a share nine times in ten, but another choice of orbitals often changes a share by 10 to 60% of itself, and typically moves a centre by 0.1 eV, or by 0.3 for an early metal's d and 0.7 for a metal's p."}, "notes": ["Our DFT code projects the states on free atoms' orbitals, made orthogonal by Löwdin's method, and our own script averages over energy, so counts and shares are approximate.", "A shell's centre is the mean energy of the middle 80% of its filled states, over all its element's atoms, and its marks are the means around their 10% and 90% points. Its count includes its share of the bonds, so a formally empty shell has one too.", "What a shell has below the lowest energy that is counted, as in the 2s bands of N, O and F, is left out, so its count can be short.", "Energies are from the valence-band top, and states are counted down to −12 eV. A shell may have gaps between its marks, so its centre is a mean and needn't be a level. Weight in a distant band can pull a mark far out, and the centre too.", "The shares of the highest filled and the lowest empty state are means over any states that are degenerate with them. Those within 0.3 eV can differ, since a flatter band nearby can outweigh that state.", "The rest of the states lies in shells that aren't named, such as most elements' outer s, or in no orbital, as between the atoms.", "The remaining notes are on the crystal's structure and ground state.", "In a crystal of molecules, the gap in r²SCAN+rVV10 was typically 35 to 45% narrower than by G₀W₀ in our tests."], "values": {"filled_shells": {"C 2p": {"electrons_per_atom": 2.7, "centre_eV": -4.23, "lower_mark_eV": -9.4, "upper_mark_eV": -0.7}, "H 1s": {"electrons_per_atom": 0.7, "centre_eV": -5.06, "lower_mark_eV": -9.5, "upper_mark_eV": -2.4}, "N 2p": {"electrons_per_atom": 3.5, "centre_eV": -2.62, "lower_mark_eV": -3.7, "upper_mark_eV": -1.2}}, "shares_within_0.3_eV_of_the_valence_band_top_percent": {"C 2p": 84, "N 2p": 15}, "shares_within_0.3_eV_of_the_conduction_band_bottom_percent": {"C 2p": 73, "N 2p": 24, "the rest": 3}, "shares_of_the_highest_filled_state_percent": {"C 2p": 92, "N 2p": 8}, "shares_of_the_lowest_empty_state_percent": {"C 2p": 73, "N 2p": 23, "the rest": 4}}, "structure": {"cell": {"a": 12.434, "b": 3.718, "c": 6.885}, "sites": [["C", "4b", 0.056, 0.0758, 0], ["C", "4b", 0.0568, 0.8054, 0.3176], ["C", "4b", 0.1126, 0.9406, 0.1578], ["C", "4b", 0.1141, 0.665, 0.4791], ["H", "4b", 0.0997, 0.1837, 0.8771], ["H", "4b", 0.1995, 0.9379, 0.1588], ["N", "4b", 0.1604, 0.5492, 0.6108]], "relaxed_in": "r²SCAN+rVV10", "starting_structure": "a measured one from the Crystallography Open Database"}, "ground_state": {"method": "r²SCAN+rVV10", "program": "our DFT code", "energy_above_hull_meV_per_atom": 322, "magnetic_order": "none"}, "notes_on_the_results": {"notes": ["The remaining notes are on the crystal's structure and ground state.", "Its volume ends 7% smaller than in the measured structure from which it began. The calculation leaves out thermal and zero-point expansion."]}, "run_times": {"this_property": ["Our DFT code, r²SCAN+rVV10 single point with density of states (28 atoms, 84 k-points, 600-point k-mesh for the density of states): 53 s on 16 vCPUs (AMD EPYC)."]}}